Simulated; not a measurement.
{"subject": "A step of wet etching: the Si–O bond of Si(OSiH₃)(OH)₂–OH, attacked in water by HF₂⁻ with NH₄⁺, with 3 further water molecules", "context": "The cluster is a free molecule that stands for one site of SiO₂, with no lattice to hold it. The etchant is met in buffered HF. Clusters and etchants are crossed systematically, so this needn't be a workable etch, and one step's rate isn't a film's etch rate.", "cluster_smiles": "O[Si:1](O)(O[SiH3])[OH:2]", "etchant_smiles": "[F-:3].F.[NH4+]", "numbered_atoms": "1 is the centre, 2 leaves it, and 3 or an atom like it attacks. Protons on N, O, S and halogens are free to move, so the names are of the starting forms.", "total_charge": 0, "method": {"search": "A learned potential (OrbMol-v2), with a correction for the solvent that we fitted to DFT, searched at random for the complexes, intermediates and saddles, with protons passing directly or by way of the other molecules. It kept only paths on which the named etchant breaks the named bond, though a water may bind the centre too, and which leave the cluster's other bonds whole. So an attack by another of the molecules, on another bond or on a capping group may be faster. Most of that search ran on a quicker network that we taught to copy the potential, which then refined the lowest. All structures are closed shells, so no path by way of radicals, or of the solid's own electrons and holes, was searched.", "structures_and_vibrations": "B3LYP-D4 in PySCF, in a C-PCM continuum of water with SMD's radii (but at least 2 Å for metals), then converged the lowest candidates, followed each saddle downhill to both its ends by relaxations in short steps, and gave the vibrations, by differences of its forces. Its basis is def2-SVP on H to F, and def2-TZVP on heavier atoms without the main groups' f functions, with diffuse functions on N, chalcogens and halogens. Every structure, vibration and energy here is from DFT or beyond. ", "energies": "Final energies are single points by PySCF, in the def2-TZVPD basis with density fitting, in SMD's continuum of water at 25 °C, with SMD18's radii for Br and I and at least 2 Å for each metal. Elements past Kr have def2's scalar-relativistic core potentials, and there is no other relativity, no spin–orbit coupling and no counterpoise correction. The second continuum is C-PCM, with 1.2 times the van der Waals radii (1.32 Å for H, and at least 2.4 Å for metals) and no surface tensions. The values in a vacuum are on the same structures. There most ions with two or more negative charges don't bind their last electrons, which only the basis holds in. CCSD(T) is a composite estimate of its basis limit in a vacuum, with ωB97M-V's solvation energy added: Hartree–Fock in quadruple zeta, MP2's correlation extrapolated from triple and quadruple zeta (both by PySCF), and Psi4's DLPNO-CCSD(T) less its local MP2 in triple zeta, with its normal cut-offs, but for a tight one on pairs and looser ones on triples. The bases are jun-cc-pV(n+d)Z for H, B to F and Al to Cl, cc-pwCVnZ for the d block, and aug-cc-pwCVnZ less its highest diffuse shell for the heavier p block, with core potentials from Cu on. The d block's outer cores and the heavier p block's d shells are correlated, and other cores are frozen. On 14 small reactions of ours, the local approximation was 0.014 eV (0.6% of their mean size) from canonical CCSD(T) on average, and at most 0.04 eV (3%), and bound every complex a little too weakly.", "charges_and_bond_orders": "Charges, Wiberg's bond orders (both in intrinsic atomic orbitals) and frontier levels are ωB97M-V's in SMD. Atoms are numbered by their lines in that point's own structure, and angles are in degrees.", "free_energies": "A free energy adds to each method's energy the zero-point and thermal terms of a rigid rotor and harmonic oscillator, with Grimme's free-rotor entropy for soft modes, at 1 mol/L. Each state is the lowest arrangement that was found for it, with no symmetry number or entropy of conformers, so values are for one bond. Changes of conformer and of hydrogen bonds, the moves of protons away from an intermediate's centre or within the reactants' and products' complexes, and a metal's uptake of water are all taken to be fast.", "barriers_and_rates": "The barrier is the largest rise in free energy along the path, from the separate reactants, their complex, or any intermediate that is reached before that rise's top. B3LYP-D4, with estimated thermal terms, judges which minima off the path are so reached. But where such a minimum seemed deep enough to raise the barrier, and its way in lay within about 30 kJ/mol of that top, ωB97M-V at 25 °C settles it for all methods. Every method's barrier is along the path that is lowest by ωB97M-V, which needn't be its own lowest. Rates are Eyring's, with no tunnelling or recrossing. The continuum is that of pure water at 25 °C at every temperature, which is a rough stand-in for a hot or concentrated bath, and its own entropy is counted in the energy. Bringing molecules together costs a gas's entropy here, so a barrier from the separate reactants probably grows too fast with temperature, by roughly 15 kJ/mol in 100 K, and these rates give no reliable activation energy."}, "known_errors": "These calculations missed their check against measurements, in every method. On 31 measured rates of molecules in water, ωB97M-V's barriers are 13 kJ/mol (17%) off on average, which is over a hundredfold in rate. It orders 49 of 53 clearly different pairs of molecules' rates rightly, but its differences are about as far off as the measured ones are large. Against 19 etch rates of Si, Ge and their compounds, each taken as one site's barrier, it's 27 kJ/mol (30%) off, and orders only 16 of 21 clear pairs rightly, so it doesn't predict selectivities. Its 22 activation energies are 30 kJ/mol (51%) too low on average. No molecule tested an oxidation, fluoride's attack on Si, or any bond of Si or Ge but Si–O, and nothing tested HfO₂, ZrO₂, a low-k film or any III–V compound but AlN. For Si–O bonds, ωB97M-V's barriers are 13 kJ/mol (19%) too high on average for four methylsiloxanes with H₃O⁺ and OH⁻, but 30 (30%) too low against six etch rates of silica. In our own tests, three new searches in place of the one, with an earlier and less thorough way of following them up, moved 102 barriers by 4 kJ/mol (6%) on average, 13 of them by over 10, and by at most 26. Converging and vibrating the structures again in a triple-zeta basis on every atom moved 21 smaller cases' barriers by 1.2 kJ/mol (1.4%) on average, and by at most 4. The forces leave out the grid's response. Adding it, on a finer grid, moved 34 structures' free energies by 0.3 kJ/mol on average (0.4% of a typical barrier), and by at most 3.", "separate_reactants": {"about": "The zero of every level is the cluster alone at 1 mol/L, and the etchant together with its waters at 1 mol/L, each in the continuum. That leaves out the coming together of HF₂⁻ and NH₄⁺ from a dilute bath, whose free energy is +11 kJ/mol by ωB97M-V at 1 mol/L, from three waters round each.", "cluster": {"centre": "Si2", "centre's_charge": 1.97, "centre's_neighbours": [{"atoms": "Si2–O4", "group": "OH, which leaves", "length_ang": 1.633, "bond_order": 0.75, "charge": -0.91, "hydrogen_bonds_accepted": 0}, {"atoms": "Si2–O1", "group": "OH", "length_ang": 1.633, "bond_order": 0.75, "charge": -0.91, "hydrogen_bonds_accepted": 0, "angle_from_the_leaving_atom": 102}, {"atoms": "Si2–O3", "group": "OH", "length_ang": 1.638, "bond_order": 0.75, "charge": -0.92, "hydrogen_bonds_accepted": 0, "angle_from_the_leaving_atom": 113}, {"atoms": "Si2–O5", "group": "O(Si)", "length_ang": 1.618, "bond_order": 0.72, "charge": -1.03, "hydrogen_bonds_accepted": 0, "angle_from_the_leaving_atom": 112}], "highest_filled_eV": -11.136, "lowest_empty_eV": 0.59}, "etchant_with_its_waters": {"molecules": "HF₂⁻ + NH₄⁺ + 3 H₂O", "highest_filled_eV": -11.541}}, "mechanism": "associative: the centre takes a new group, and the bond breaks afterwards", "lowest_path_found": [{"point": "the reactants' complex", "molecules": "Si₂H₆O₄ + HF₂⁻ + NH₄⁺ + 3 H₂O", "free_energy_at_25_C_kJ_per_mol": {"ωB97M-V": 13.8, "PBE0-D3(BJ)": 8.9, "r²SCAN-D4": 5.9, "LC-ωPBE-D3(BJ)": 17.4, "ωB97M-V in C-PCM": 10.0}, "energy_without_thermal_terms_by_ωB97M-V_kJ_per_mol": -56.1, "centre": "Si2", "centre's_charge": 1.94, "centre's_neighbours": [{"atoms": "Si2–O6", "group": "OH, which leaves", "length_ang": 1.622, "bond_order": 0.79, "charge": -0.94, "hydrogen_bonds_accepted": 0}, {"atoms": "Si2–O1", "group": "OH", "length_ang": 1.646, "bond_order": 0.72, "charge": -0.91, "hydrogen_bonds_accepted": 1, "angle_from_the_leaving_atom": 109}, {"atoms": "Si2–O3", "group": "OH", "length_ang": 1.64, "bond_order": 0.74, "charge": -0.91, "hydrogen_bonds_accepted": 1, "angle_from_the_leaving_atom": 110}, {"atoms": "Si2–O4", "group": "O(Si)", "length_ang": 1.623, "bond_order": 0.72, "charge": -1.02, "hydrogen_bonds_accepted": 0, "angle_from_the_leaving_atom": 108}]}, {"point": "saddle 1", "what": "Between the two ends of its descents, Si2–F8 forms and H28 moves from O12 to F7.", "unstable_mode_per_cm": "167i", "that_mode_mostly_changes": ["Si2–F8"], "free_energy_at_25_C_kJ_per_mol": {"ωB97M-V": 46.2, "PBE0-D3(BJ)": 44.1, "r²SCAN-D4": 37.9, "LC-ωPBE-D3(BJ)": 47.7, "ωB97M-V in C-PCM": 47.1}, "energy_without_thermal_terms_by_ωB97M-V_kJ_per_mol": -20.9, "centre": "Si2", "centre's_charge": 1.91, "centre's_neighbours": [{"atoms": "Si2–O6", "group": "OH, which leaves", "length_ang": 1.66, "bond_order": 0.7, "charge": -0.88, "hydrogen_bonds_accepted": 1}, {"atoms": "Si2–O1", "group": "OH", "length_ang": 1.645, "bond_order": 0.75, "charge": -0.91, "hydrogen_bonds_accepted": 0, "angle_from_the_leaving_atom": 117}, {"atoms": "Si2–O3", "group": "OH", "length_ang": 1.659, "bond_order": 0.7, "charge": -0.89, "hydrogen_bonds_accepted": 1, "angle_from_the_leaving_atom": 117}, {"atoms": "Si2–O4", "group": "O(Si)", "length_ang": 1.653, "bond_order": 0.66, "charge": -1.03, "hydrogen_bonds_accepted": 0, "angle_from_the_leaving_atom": 99}, {"atoms": "Si2–F8", "group": "F", "length_ang": 2.257, "bond_order": 0.2, "charge": -0.7, "hydrogen_bonds_accepted": 1, "angle_from_the_leaving_atom": 80}], "other_changing_bonds": [{"atoms": "F7–H28", "length_ang": 1.154, "bond_order": 0.4}, {"atoms": "O12–H28", "length_ang": 1.195, "bond_order": 0.44}]}, {"point": "intermediate 1", "what": "an adduct", "molecules": "Si₂H₆O₄F⁻ + HF + NH₄⁺ + 3 H₂O", "free_energy_at_25_C_kJ_per_mol": {"ωB97M-V": 30.6, "PBE0-D3(BJ)": 31.0, "r²SCAN-D4": 24.5, "LC-ωPBE-D3(BJ)": 33.9, "ωB97M-V in C-PCM": 32.8}, "energy_without_thermal_terms_by_ωB97M-V_kJ_per_mol": -45.8, "centre": "Si2", "centre's_charge": 1.9, "centre's_neighbours": [{"atoms": "Si2–O6", "group": "OH, which leaves", "length_ang": 1.691, "bond_order": 0.66, "charge": -0.88, "hydrogen_bonds_accepted": 1}, {"atoms": "Si2–O1", "group": "OH", "length_ang": 1.674, "bond_order": 0.71, "charge": -0.91, "hydrogen_bonds_accepted": 0, "angle_from_the_leaving_atom": 121}, {"atoms": "Si2–O3", "group": "OH", "length_ang": 1.686, "bond_order": 0.67, "charge": -0.89, "hydrogen_bonds_accepted": 1, "angle_from_the_leaving_atom": 117}, {"atoms": "Si2–O4", "group": "O(Si)", "length_ang": 1.747, "bond_order": 0.54, "charge": -1.02, "hydrogen_bonds_accepted": 1, "angle_from_the_leaving_atom": 91}, {"atoms": "Si2–F8", "group": "F", "length_ang": 1.765, "bond_order": 0.45, "charge": -0.63, "hydrogen_bonds_accepted": 1, "angle_from_the_leaving_atom": 89}]}, {"point": "saddle 2", "what": "Between the two ends of its descents, H19 moves from F8 to O1.", "unstable_mode_per_cm": "17i", "that_mode_mostly_changes": ["O1–H19", "F8–H19"], "free_energy_at_25_C_kJ_per_mol": {"ωB97M-V": 34.4, "PBE0-D3(BJ)": 37.0, "r²SCAN-D4": 29.1, "LC-ωPBE-D3(BJ)": 36.0, "ωB97M-V in C-PCM": 29.9}, "energy_without_thermal_terms_by_ωB97M-V_kJ_per_mol": -25.2, "centre": "Si2", "centre's_charge": 1.91, "centre's_neighbours": [{"atoms": "Si2–O6", "group": "OH, which leaves", "length_ang": 1.679, "bond_order": 0.69, "charge": -0.88, "hydrogen_bonds_accepted": 1}, {"atoms": "Si2–O1", "group": "OH", "length_ang": 1.806, "bond_order": 0.5, "charge": -0.82, "hydrogen_bonds_accepted": 1, "angle_from_the_leaving_atom": 91}, {"atoms": "Si2–O3", "group": "OH", "length_ang": 1.684, "bond_order": 0.67, "charge": -0.88, "hydrogen_bonds_accepted": 1, "angle_from_the_leaving_atom": 121}, {"atoms": "Si2–O4", "group": "O(Si)", "length_ang": 1.667, "bond_order": 0.67, "charge": -1.03, "hydrogen_bonds_accepted": 0, "angle_from_the_leaving_atom": 121}, {"atoms": "Si2–F7", "group": "F", "length_ang": 1.717, "bond_order": 0.48, "charge": -0.64, "hydrogen_bonds_accepted": 0, "angle_from_the_leaving_atom": 88}], "other_changing_bonds": [{"atoms": "O1–H19", "length_ang": 1.23, "bond_order": 0.4}, {"atoms": "F8–H19", "length_ang": 1.115, "bond_order": 0.43}], "other_imaginary_modes_counted_as_real_per_cm": ["29i"]}, {"point": "intermediate 2", "what": "an adduct", "molecules": "Si₂H₇O₄F + F⁻ + NH₄⁺ + 3 H₂O", "free_energy_at_25_C_kJ_per_mol": {"ωB97M-V": 23.0, "PBE0-D3(BJ)": 24.6, "r²SCAN-D4": 16.7, "LC-ωPBE-D3(BJ)": 24.2, "ωB97M-V in C-PCM": 27.0}, "energy_without_thermal_terms_by_ωB97M-V_kJ_per_mol": -51.4, "note": "It's the same molecule as intermediate 3, but for its conformer and any protons away from the centre, with a like group named as the one that leaves. So no saddle need be crossed between them.", "centre": "Si2", "centre's_charge": 1.92, "centre's_neighbours": [{"atoms": "Si2–O6", "group": "OH, which leaves", "length_ang": 1.663, "bond_order": 0.73, "charge": -0.92, "hydrogen_bonds_accepted": 0}, {"atoms": "Si2–O1", "group": "OH", "length_ang": 1.674, "bond_order": 0.69, "charge": -0.88, "hydrogen_bonds_accepted": 1, "angle_from_the_leaving_atom": 123}, {"atoms": "Si2–O3", "group": "OH₂", "length_ang": 1.87, "bond_order": 0.42, "charge": -0.74, "hydrogen_bonds_accepted": 0, "angle_from_the_leaving_atom": 86}, {"atoms": "Si2–O4", "group": "O(Si)", "length_ang": 1.66, "bond_order": 0.67, "charge": -1.03, "hydrogen_bonds_accepted": 0, "angle_from_the_leaving_atom": 119}, {"atoms": "Si2–F7", "group": "F", "length_ang": 1.705, "bond_order": 0.5, "charge": -0.64, "hydrogen_bonds_accepted": 0, "angle_from_the_leaving_atom": 93}]}, {"point": "intermediate 3", "what": "an adduct", "molecules": "Si₂H₇O₄F + F⁻ + NH₄⁺ + 3 H₂O", "free_energy_at_25_C_kJ_per_mol": {"ωB97M-V": 27.0, "PBE0-D3(BJ)": 31.6, "r²SCAN-D4": 21.1, "LC-ωPBE-D3(BJ)": 32.0, "ωB97M-V in C-PCM": 29.3}, "energy_without_thermal_terms_by_ωB97M-V_kJ_per_mol": -52.4, "note": "It's the same molecule as intermediate 2, but for its conformer and any protons away from the centre, with a like group named as the one that leaves. So no saddle need be crossed between them.", "centre": "Si2", "centre's_charge": 1.91, "centre's_neighbours": [{"atoms": "Si2–O6", "group": "OH₂, which leaves", "length_ang": 1.888, "bond_order": 0.41, "charge": -0.73, "hydrogen_bonds_accepted": 0}, {"atoms": "Si2–O1", "group": "OH", "length_ang": 1.666, "bond_order": 0.72, "charge": -0.92, "hydrogen_bonds_accepted": 0, "angle_from_the_leaving_atom": 85}, {"atoms": "Si2–O3", "group": "OH", "length_ang": 1.665, "bond_order": 0.71, "charge": -0.9, "hydrogen_bonds_accepted": 1, "angle_from_the_leaving_atom": 92}, {"atoms": "Si2–O4", "group": "O(Si)", "length_ang": 1.657, "bond_order": 0.68, "charge": -1.03, "hydrogen_bonds_accepted": 0, "angle_from_the_leaving_atom": 86}, {"atoms": "Si2–F7", "group": "F", "length_ang": 1.707, "bond_order": 0.5, "charge": -0.64, "hydrogen_bonds_accepted": 0, "angle_from_the_leaving_atom": 177}]}, {"point": "saddle 3", "what": "Between the two ends of its descents, Si2–O6 breaks.", "unstable_mode_per_cm": "123i", "that_mode_mostly_changes": ["Si2–O6"], "free_energy_at_25_C_kJ_per_mol": {"ωB97M-V": 29.8, "PBE0-D3(BJ)": 36.8, "r²SCAN-D4": 24.3, "LC-ωPBE-D3(BJ)": 38.1, "ωB97M-V in C-PCM": 34.7}, "energy_without_thermal_terms_by_ωB97M-V_kJ_per_mol": -47.1, "centre": "Si2", "centre's_charge": 1.93, "centre's_neighbours": [{"atoms": "Si2–O6", "group": "OH₂, which leaves", "length_ang": 2.238, "bond_order": 0.23, "charge": -0.74, "hydrogen_bonds_accepted": 0}, {"atoms": "Si2–O1", "group": "OH", "length_ang": 1.631, "bond_order": 0.78, "charge": -0.93, "hydrogen_bonds_accepted": 0, "angle_from_the_leaving_atom": 84}, {"atoms": "Si2–O3", "group": "OH", "length_ang": 1.642, "bond_order": 0.74, "charge": -0.9, "hydrogen_bonds_accepted": 1, "angle_from_the_leaving_atom": 86}, {"atoms": "Si2–O4", "group": "O(Si)", "length_ang": 1.639, "bond_order": 0.7, "charge": -1.02, "hydrogen_bonds_accepted": 0, "angle_from_the_leaving_atom": 80}, {"atoms": "Si2–F7", "group": "F", "length_ang": 1.659, "bond_order": 0.54, "charge": -0.62, "hydrogen_bonds_accepted": 0, "angle_from_the_leaving_atom": 178}]}, {"point": "the products' complex", "molecules": "Si₂H₅O₃F + F⁻ + NH₄⁺ + 4 H₂O", "free_energy_at_25_C_kJ_per_mol": {"ωB97M-V": 9.5, "PBE0-D3(BJ)": 3.8, "r²SCAN-D4": -0.6, "LC-ωPBE-D3(BJ)": 14.1, "ωB97M-V in C-PCM": 8.1}, "energy_without_thermal_terms_by_ωB97M-V_kJ_per_mol": -65.1, "centre": "Si2", "centre's_charge": 1.99, "centre's_neighbours": [{"atoms": "Si2–O6", "group": "OH₂, which leaves", "length_ang": 3.613, "bond_order": 0, "charge": -0.76, "hydrogen_bonds_accepted": 2}, {"atoms": "Si2–O1", "group": "OH", "length_ang": 1.615, "bond_order": 0.8, "charge": -0.94, "hydrogen_bonds_accepted": 1}, {"atoms": "Si2–O3", "group": "OH", "length_ang": 1.624, "bond_order": 0.77, "charge": -0.92, "hydrogen_bonds_accepted": 1}, {"atoms": "Si2–O4", "group": "O(Si)", "length_ang": 1.612, "bond_order": 0.74, "charge": -1.02, "hydrogen_bonds_accepted": 0}, {"atoms": "Si2–F7", "group": "F", "length_ang": 1.61, "bond_order": 0.62, "charge": -0.59, "hydrogen_bonds_accepted": 0}], "imaginary_modes_counted_as_real_per_cm": ["16i"]}], "barrier": {"at_25_C_kJ_per_mol": {"ωB97M-V": 46.2, "PBE0-D3(BJ)": 44.1, "r²SCAN-D4": 37.9, "LC-ωPBE-D3(BJ)": 47.7, "ωB97M-V in C-PCM": 47.1}, "range_over_the_methods_kJ_per_mol": 9.8, "that_range_as_percent_of_ωB97M-V's_barrier": 21, "by_ωB97M-V_it_runs": "from the separate reactants to saddle 1", "its_parts_by_ωB97M-V_kJ_per_mol": {"energy_in_a_vacuum": -34.1, "the_continuum": 13.3, "zero_point_energy": 9.9, "thermal_enthalpy": -3.9, "minus_T_times_entropy": 61.1}, "the_same_rise_by_the_structures'_B3LYP-D4_kJ_per_mol": 46.3}, "rates": [{"celsius": 25, "barrier_by_ωB97M-V_kJ_per_mol": 46.2, "log10_of_the_rate_per_second_with_1_mol_per_L_of_etchant_with_its_parts_together": {"ωB97M-V": 4.7, "PBE0-D3(BJ)": 5.1, "r²SCAN-D4": 6.1, "LC-ωPBE-D3(BJ)": 4.4, "ωB97M-V in C-PCM": 4.5}}, {"celsius": 80, "barrier_by_ωB97M-V_kJ_per_mol": 57.8, "log10_of_the_rate_per_second_with_1_mol_per_L_of_etchant_with_its_parts_together": {"ωB97M-V": 4.3, "PBE0-D3(BJ)": 4.6, "r²SCAN-D4": 5.5, "LC-ωPBE-D3(BJ)": 4.1, "ωB97M-V in C-PCM": 4.2}}], "net_reaction": {"about": "That bond's reaction with the neutral reagent, between separate molecules in the continuum with no explicit water, each at 1 mol/L but for water, which is pure. Against eight measured equilibria, ωB97M-V's net reactions are 28 kJ/mol (109%) too favourable for the four in which HF replaces a borate's OH, and 6 (47%) off on average for the rest. Against the NBS tables (Wagman et al., J. Phys. Chem. Ref. Data 11, Suppl. 2, 1982), ωB97M-V in SMD hydrates a lone HF 14 kJ/mol (43%) too weakly, and a water 4 kJ/mol (16%) too strongly, which by itself makes the side with HF too high.", "smiles": "F + O[Si](O)(O)O[SiH3] >> O + O[Si](O)(F)O[SiH3]", "free_energy_at_25_C_kJ_per_mol": {"ωB97M-V": -33.0, "PBE0-D3(BJ)": -31.6, "r²SCAN-D4": -34.9, "LC-ωPBE-D3(BJ)": -31.8, "CCSD(T)": -34.0, "ωB97M-V in C-PCM": -30.7}, "energy_without_thermal_terms_by_ωB97M-V_kJ_per_mol": -41.0}, "other_saddles_or_held_points": {"about": "These are the structures' own B3LYP-D4 energies, with no thermal terms, above the reactants' complex. None is on the paths above.", "list": [{"between": ["intermediate 3", "intermediate 1"], "is_a_saddle": true, "energy_kJ_per_mol": 42.0, "changing_bonds_ang": ["O–H 1.13", "O–H 1.31"]}, {"between": ["the reactants' complex", "intermediate 3"], "is_a_saddle": true, "energy_kJ_per_mol": 63.5, "changing_bonds_ang": ["Si–F 2.30", "O–H 1.46", "F–H 1.00"]}, {"between": ["the reactants' complex", "intermediate 2"], "is_a_saddle": true, "energy_kJ_per_mol": 64.0, "changing_bonds_ang": ["Si–F 2.37", "O–H 1.45", "F–H 1.00"]}]}, "starts_in_the_search": 10023, "doubts": ["Some of these results are doubtful; see the notes after them."], "series": ["Si–OH, with OH or OSiH₃ on the centre, in which what changes is the number of OSiH₃ groups on the centre", "Si(OSiH₃)(OH)₂–OH with each etchant"], "structures_ang": {"the separate cluster": ["O -1.291 1.929 0.038", "Si -0.788 0.436 0.470", "O 0.247 0.451 1.739", "O -2.203 -0.311 0.795", "O 0.019 -0.307 -0.720", "Si 1.414 -0.958 -1.309", "H -0.630 2.605 -0.171", "H -0.037 0.858 2.571", "H -2.192 -1.245 1.052", "H 2.207 0.100 -1.977", "H 2.203 -1.549 -0.201", "H 1.050 -2.008 -2.287"], "the reactants' complex": ["O -0.966 1.226 -0.253", "Si 0.675 1.219 -0.375", "O 1.325 0.161 0.696", "O 1.273 2.701 -0.092", "Si 1.131 4.335 -0.232", "O 1.086 0.798 -1.886", "F -1.792 1.258 2.296", "F -0.254 -0.401 2.726", "N -0.916 -2.518 1.068", "O 1.680 -2.460 -0.166", "O -2.088 -1.158 -1.145", "O 0.315 -1.710 -2.482", "H -1.363 1.336 0.643", "H 1.766 -1.532 0.151", "H 1.587 4.762 -1.576", "H -0.282 4.739 -0.037", "H 1.981 4.959 0.807", "H 0.828 -0.118 -2.188", "H -1.100 0.486 2.548", "H -1.374 -3.339 1.474", "H -0.769 -1.787 1.796", "H -1.495 -2.121 0.299", "H 0.012 -2.774 0.680", "H 2.543 -2.878 -0.027", "H 0.813 -0.040 1.524", "H -1.843 -0.239 -0.888", "H -3.000 -1.118 -1.470", "H 0.826 -2.142 -1.763", "H -0.599 -1.647 -2.128"], "saddle 1": ["O 1.551 -2.452 -1.985", "Si 0.624 -1.597 -0.928", "O -0.650 -0.735 -1.547", "O -0.207 -2.820 -0.189", "Si -1.736 -3.274 0.186", "O 1.395 -0.968 0.401", "F -0.872 3.083 -1.140", "F 1.740 0.107 -1.898", "N -1.972 1.045 0.298", "O 1.784 2.466 1.634", "O 0.005 0.458 2.271", "O 1.382 2.435 -1.009", "H 2.132 -1.872 -2.502", "H 2.669 2.197 1.924", "H -1.658 -4.466 1.064", "H -2.501 -3.620 -1.038", "H -2.449 -2.186 0.903", "H 1.599 2.412 -0.033", "H -1.665 1.924 -0.179", "H -1.781 0.264 -0.354", "H -1.400 0.891 1.153", "H 2.015 -0.260 0.161", "H -2.968 1.085 0.533", "H 1.175 1.773 1.988", "H -0.356 0.005 -2.101", "H 0.473 -0.205 1.709", "H -0.088 0.056 3.148", "H 0.235 2.758 -1.095", "H 1.525 1.495 -1.374"], "intermediate 1": ["O -1.196 -0.674 2.733", "Si -0.535 -0.197 1.270", "O -1.412 0.686 0.132", "O -0.978 -1.722 0.541", "Si -1.323 -3.178 1.216", "O 1.099 -0.473 0.935", "F 2.052 1.108 -2.701", "F -0.096 1.349 2.000", "N 0.139 2.597 -1.288", "O -0.726 -1.860 -2.187", "O 1.757 -0.990 -1.633", "O 1.456 3.386 1.114", "H -1.101 -0.024 3.443", "H -0.907 -1.863 -1.215", "H -2.658 -3.197 1.866", "H -0.301 -3.590 2.212", "H -1.333 -4.175 0.115", "H 1.685 0.229 1.255", "H 1.928 0.161 -2.223", "H 0.653 3.065 -0.511", "H -0.382 3.289 -1.834", "H -0.517 1.907 -0.858", "H 0.818 2.100 -1.897", "H -0.823 -2.783 -2.469", "H -1.904 0.124 -0.485", "H 0.899 -1.370 -1.966", "H 1.577 -0.821 -0.668", "H 1.212 4.220 1.542", "H 0.916 2.699 1.561"], "saddle 2": ["O 1.654 -1.176 1.226", "Si 0.298 -0.183 0.566", "O 0.125 -1.234 -0.738", "O -0.604 -0.468 1.939", "Si -2.131 -0.079 2.409", "O 1.304 1.157 0.463", "F -0.957 0.767 -0.121", "F 3.621 0.021 1.637", "N -1.475 -0.375 -2.832", "O 1.037 -3.019 3.148", "O -0.455 2.139 -3.526", "O 1.018 3.070 -1.435", "H 1.413 -1.845 1.912", "H 0.755 -1.967 -0.751", "H -3.148 -0.614 1.469", "H -2.310 1.389 2.535", "H -2.344 -0.699 3.740", "H 1.137 2.374 -0.738", "H 2.716 -0.614 1.488", "H 2.210 1.049 0.805", "H -0.872 -0.767 -2.069", "H -2.439 -0.296 -2.492", "H -1.461 -0.993 -3.649", "H 0.117 -2.880 3.424", "H 1.062 -3.937 2.835", "H -1.121 0.578 -3.101", "H -1.149 2.800 -3.671", "H 0.082 2.490 -2.768", "H 1.917 3.311 -1.706"], "intermediate 2": ["O -0.428 -2.054 -1.339", "Si 0.924 -1.097 -1.094", "O 0.018 0.323 -1.907", "O 0.995 -0.225 0.316", "Si 1.670 -0.464 1.798", "O 2.088 -0.860 -2.258", "F 1.737 -2.434 -0.418", "F -1.866 1.262 -0.617", "N -2.331 -0.109 1.589", "O -0.400 3.393 -0.117", "O 1.353 2.597 -2.057", "O -1.572 -2.789 1.072", "H -1.149 -1.653 -1.845", "H -0.795 0.679 -1.379", "H 1.376 0.744 2.606", "H 3.141 -0.635 1.699", "H 1.085 -1.648 2.475", "H 2.837 -1.470 -2.191", "H 0.595 1.134 -2.051", "H -2.052 -1.109 1.451", "H -1.794 0.291 2.366", "H -2.147 0.448 0.704", "H -3.326 -0.064 1.827", "H -0.994 2.606 -0.235", "H -0.046 3.312 0.781", "H 0.820 2.989 -1.317", "H 2.256 2.524 -1.712", "H -0.846 -3.061 1.655", "H -1.145 -2.631 0.198"], "intermediate 3": ["O -0.465 -1.175 -1.762", "Si 0.306 0.204 -1.233", "O 1.054 0.217 0.255", "O 0.201 1.639 -2.054", "Si 1.177 2.456 -3.098", "O -1.369 0.647 -0.481", "F 1.773 -0.230 -1.991", "F -2.151 -0.866 1.338", "N -0.764 -3.090 0.994", "O -0.469 0.736 2.526", "O -1.323 2.869 1.005", "O 1.953 -2.266 1.004", "H 0.117 -1.781 -2.242", "H 0.531 0.449 1.056", "H 0.505 3.742 -3.404", "H 1.370 1.701 -4.360", "H 2.501 2.737 -2.489", "H -1.737 -0.005 0.219", "H -1.390 1.548 -0.050", "H 0.253 -2.849 1.045", "H -0.988 -3.792 1.705", "H -1.347 -2.216 1.147", "H -0.970 -3.480 0.069", "H -0.161 0.485 3.409", "H -1.157 0.070 2.257", "H -0.958 2.314 1.731", "H -0.609 3.481 0.768", "H 2.366 -2.213 1.879", "H 1.748 -1.332 0.757"], "saddle 3": ["O -0.022 -0.771 -1.615", "Si 0.741 0.594 -1.155", "O 1.242 0.778 0.397", "O 0.538 1.961 -2.036", "Si 1.363 2.863 -3.139", "O -1.282 1.208 -0.423", "F 2.230 0.162 -1.748", "F -2.141 -0.427 1.404", "N -0.390 -2.468 1.528", "O -0.341 1.126 2.569", "O -2.605 -1.488 -1.007", "O 2.272 -1.512 1.521", "H -0.972 -0.949 -1.415", "H 0.613 0.977 1.138", "H 2.656 3.324 -2.577", "H 0.522 4.037 -3.469", "H 1.618 2.077 -4.371", "H -1.662 0.645 0.308", "H -1.298 2.122 -0.101", "H -1.064 -1.658 1.507", "H -0.597 -3.070 2.331", "H -0.498 -3.018 0.669", "H 0.599 -2.128 1.591", "H 0.099 0.683 3.309", "H -1.072 0.519 2.294", "H -2.662 -2.454 -0.962", "H -2.590 -1.185 -0.068", "H 2.660 -1.313 2.387", "H 2.042 -0.635 1.132"], "the products' complex": ["O 1.116 -0.040 -1.458", "Si 1.815 0.942 -0.384", "O 1.409 0.636 1.158", "O 1.524 2.468 -0.814", "Si 0.683 3.561 -1.720", "O -1.186 0.739 1.615", "F 3.413 0.745 -0.409", "F -1.925 -2.444 -0.531", "N -1.887 0.097 -1.132", "O 1.375 -2.097 1.864", "O 0.664 -2.530 -0.826", "O -1.453 -1.902 1.998", "H 0.974 -1.021 -1.237", "H 0.440 0.740 1.402", "H 1.617 4.213 -2.667", "H 0.100 4.571 -0.809", "H -0.394 2.866 -2.464", "H -1.364 -0.213 1.863", "H -1.542 1.284 2.334", "H -2.683 0.455 -1.668", "H -1.981 -0.950 -0.947", "H -1.012 0.261 -1.648", "H -1.821 0.579 -0.219", "H 2.070 -2.444 2.443", "H 1.563 -1.140 1.753", "H 0.987 -2.559 0.100", "H -0.330 -2.564 -0.741", "H -1.676 -2.160 1.063", "H -0.496 -2.097 2.079"]}, "notes_on_the_results": {"doubts": ["For saddle 2: the surface is so flat that the vibrations don't confirm it as a saddle."]}, "run_times": ["search by a learned potential (OrbMol-v2) plus a model of solvation (29 atoms): 1,038 s on 32 vCPUs (AMD EPYC).", "convergence of saddles, with the descents to their ends, by B3LYP-D4 in C-PCM water, in PySCF, 6 runs (29 atoms): 378 to 1,791 s each on 8 vCPUs (AMD EPYC, Intel Xeon).", "relaxation of the lowest candidates by B3LYP-D4 in C-PCM water, in PySCF, 5 runs (29 atoms): 303 to 530 s each on 8 vCPUs (AMD EPYC, Intel Xeon).", "vibrations by B3LYP-D4 in C-PCM water, in PySCF, 8 runs (29 atoms): 483 to 729 s each on 32 vCPUs (AMD EPYC, Intel Xeon).", "def2-TZVPD single points in PySCF, in four functionals in SMD water, and in ωB97M-V also in C-PCM and a vacuum, 11 runs (29 atoms): 518 to 793 s each on 8 vCPUs (AMD EPYC, Intel Xeon).", "search by a learned potential (OrbMol-v2) plus a model of solvation, 3 runs (11 to 17 atoms): 74 to 483 s each on 16 vCPUs (AMD EPYC).", "relaxation of the lowest candidates by B3LYP-D4 in C-PCM water, in PySCF, 5 runs (2 to 17 atoms): 12 to 236 s each on 4 vCPUs (AMD EPYC).", "vibrations by B3LYP-D4 in C-PCM water, in PySCF, 4 runs (2 to 12 atoms): 7 to 245 s each on 4 vCPUs (AMD EPYC).", "vibrations by B3LYP-D4 in C-PCM water, in PySCF (17 atoms): 161 s on 16 vCPUs (AMD EPYC).", "search by a learned potential (OrbMol-v2) plus a model of solvation, 2 runs (2 to 3 atoms): 10 to 11 s each on 4 vCPUs (AMD EPYC).", "def2-TZVPD single points in PySCF, in four functionals in SMD water, and in ωB97M-V also in C-PCM and a vacuum, 5 runs (2 to 17 atoms): 11 to 171 s each on 4 vCPUs (AMD EPYC)."]}